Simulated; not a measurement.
{"formula": "La2CuO4", "space_group": "I4/mmm", "property": "surface energy and band edges", "of": {"face": "(0 0 1)", "termination": "half a plane of CuO2, with La at 1.83 Å beneath it as cut"}, "method": {"name": "r²SCAN on a slab, with HSE06 for the band edges that are marked so", "program": "dft"}, "notes": ["The cut leaves half of one plane on each side, and a face that ends in a whole plane can have very different values.", "The slab is bare and stoichiometric. A learned potential (PET-OMat) chose its cut and starting positions, from which r²SCAN relaxed it, with its middle held.", "The remaining notes are on the crystal's structure and ground state.", "A measured crystal that otherwise matches it is reported with a distortion to a lower symmetry, which the calculated one lacks.", "r²SCAN can choose the wrong magnetic order, or give one to a crystal that really has none."], "caution": "Some of these results are doubtful; see the notes after them.", "structure": {"cell": {"a": 3.784, "c": 13.182}, "sites": [["La", "4e", 0, 0, 0.3613], ["Cu", "2a", 0, 0, 0], ["O", "4c", 0, 0.5, 0], ["O", "4e", 0, 0, 0.1848]], "relaxed_in": "r²SCAN", "starting_structure": "a calculated one from the Materials Project", "slab": {"atoms": 42, "thickness_A": 19.8, "surface_cell": {"a": 5.35, "b": 5.35, "gamma": 90.0}}}, "values": {"surface_energy_J_per_m2": null, "ionisation_energy_eV": null, "electron_affinity_eV": null}, "ground_state": {"method": "r²SCAN", "program": "dft", "energy_above_hull_meV_per_atom": 29, "magnetic_order": "antiferromagnetic"}, "notes_on_the_results": {"notes": ["The slab, or the cell that it's set against, may not have kept the crystal's state of spins and orbitals, since the slab has under a quarter of that cell's gap. So its figures are unreliable, and none is given as a value.", "The cut breaks 27.9 La–O (2.63 Å) and 21.0 Cu–O (1.89 to 2.44 Å) bonds per nm², for the two new faces together.", "The remaining notes are on the crystal's structure and ground state.", "The crystal lies 29 meV per atom above another structure of this formula, one from the Materials Project in space group I4/mmm too but with its atoms arranged differently.", "Without a U, the gap in r²SCAN of a compound with moments on an open d shell can be several times too narrow."], "on_the_method": {"known_error": "None applies, since it gives no value."}}, "run_times": {"this_property": ["The learned potential PET-OMat, first guess at the structure, which DFT may not use (14 atoms): 9 s on 4 vCPUs (AMD EPYC).", "The learned potential PET-OMat, screening and relaxations of candidate slabs, 4 runs: from 44 s (at most 96 atoms, 1 face) to 5.6 min (at most 200 atoms, 4 faces) on 16 vCPUs (AMD EPYC), summing to 12 min.", "r²SCAN single point, 17 runs (spin-polarised): from 9 s (14 atoms, 6×6×6 k-mesh) to 24 min (84 atoms, 16 k-points, cell with vacuum) on 16 vCPUs (AMD EPYC), summing to 1.7 h.", "r²SCAN single point, 2 runs (spin-polarised): 45 s (28 atoms, 9 k-points, cell with vacuum) and 50 s (14 atoms, 160 k-points) on 4 vCPUs (AMD EPYC).", "r²SCAN single point (84 atoms, 56 k-points, spin-polarised, cell with vacuum): 47 min on 32 vCPUs (AMD EPYC).", "r²SCAN relaxation in a fixed cell, 9 runs (spin-polarised, cell with vacuum): from 93 s (28 atoms, 25 k-points, 6 steps) to 44 min (42 atoms, 49 k-points, 7 steps) on 16 vCPUs, summing to 2.4 h.", "r²SCAN single point with band energies, 4 runs (spin-polarised, cell with vacuum): from 2.5 min (42 atoms, 36 k-points, bands at 28 k-points) to 30 min (84 atoms, 16 k-points, bands at 20 k-points) on 16 vCPUs (AMD EPYC), summing to 73 min.", "r²SCAN single point with band energies, 2 runs (14 atoms, bands at 1 k-point, spin-polarised): 12 s (36 k-points) and 22 s (162 k-points) on 4 vCPUs (AMD EPYC).", "HSE06 single point with band energies (14 atoms, 36 k-points, bands at 5 k-points, spin-polarised): 3.0 min on 16 vCPUs (AMD EPYC).", "HSE06 single point, 3 runs (spin-polarised, cell with vacuum): from 33 min (28 atoms, 9 k-points) to 82 min (42 atoms, 9 k-points) on 16 vCPUs (AMD EPYC), summing to 3.2 h.", "r²SCAN single point, with its SCF unconverged (84 atoms, 56 k-points, spin-polarised, cell with vacuum): 87 min on 32 vCPUs (AMD EPYC).", "r²SCAN single point, out of memory (84 atoms, 56 k-points, spin-polarised, cell with vacuum): 2 s on 32 vCPUs (AMD EPYC).", "HSE06 single point, unfinished (56 atoms, 6 k-points, spin-polarised, cell with vacuum): 5.0 h on 16 vCPUs (AMD EPYC).", "Together these used 292 vCPU-hours.", "These runs were for 5 cuts of its faces together."]}}